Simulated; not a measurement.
{"formula": "Tl2AlF5", "space_group": "Cmcm", "property": "spin–orbit splittings at the band edges", "method": {"name": "r²SCAN with spin–orbit coupling", "program": "dft", "known_error": "In our tests on 11 semiconductors with no atom heavier than tellurium, r²SCAN's split-off energies were typically 5% under the measured ones (in Carrier and Wei, arXiv:cond-mat/0403409), while its gaps are usually too narrow, and its spin splittings have had only one test against measurement (Sakano et al., arXiv:1205.3005)."}, "notes": ["The bands, and so the gap, were made self-consistent with spin–orbit coupling, with no atom moved.", "The crystal has an inversion, which with time reversal keeps every level twofold, so no band's spins are split.", "Coordinates of k are in the reciprocal axes of the conventional cell.", "The remaining notes are on the crystal's structure and ground state.", "Without spin–orbit coupling, the gap in r²SCAN of a halide of Tl or Pb is typically about 10% too narrow.", "With spin–orbit coupling a gap in r²SCAN is usually too narrow, so it needn't be nearer the real one than the gap without."], "values": {"r²SCAN_gap_without_the_coupling_eV": 4.25, "r²SCAN_gap_with_the_coupling_eV": 4.11, "valence_top_at": "Γ", "conduction_bottom_at": "zone-boundary point k = (0, 1, 0)", "valence_spin_splitting_meV": 0, "valence_spin_splitting_coefficient_α_eV_Å": 0, "conduction_spin_splitting_meV": 0, "conduction_spin_splitting_coefficient_α_eV_Å": 0}, "structure": {"cell": {"a": 8.831, "b": 8.832, "c": 7.456}, "sites": [["Tl", "8g", 0.2494, 0.2521, 0.25], ["Al", "4a", 0, 0, 0], ["F", "4c", 0, 0.0043, 0.25], ["F", "8e", 0.203, 0, 0], ["F", "8f", 0, 0.203, 0.5049]], "relaxed_in": "r²SCAN", "starting_structure": "a calculated one from the Materials Project"}, "ground_state": {"method": "r²SCAN", "program": "dft", "energy_above_hull_meV_per_atom": 12, "magnetic_order": "none"}, "notes_on_the_results": {"notes": ["Without the coupling, neither edge is a threefold level that lies clear of the other bands, so no split-off energy is given.", "The remaining notes are on the crystal's structure and ground state.", "The crystal's structure is within 0.1 Å of space group P4/mmm."]}, "run_times": {"this_property": ["r²SCAN+SOC single point with band energies (16 atoms, 32 k-points, with a search for the band edges over many further k-points): 17 s on 16 vCPUs (AMD EPYC)."]}}